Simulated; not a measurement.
{"property": "capture of carriers at a defect's level", "host": "monoclinic HfO₂", "formula": "HfO2", "space_group": "P2_1/c", "defect": "Sr on a site of Hf next to an interstitial F", "symbol": "Sr_Hf–F_i", "level": "(-2/-3)", "method": "Every value is calculated by DFT, and not measured, in our plane-wave PAW DFT code. Each is under its method's name: the screened hybrid HSE06; DD-r²SCAN, which is r²SCAN with a share of 1/ε∞ = 0.22 of unscreened exact exchange; the middle-range hybrid HISS; or plain r²SCAN, whose gap is too narrow. The cell has 144 sites, on r²SCAN's lattice, with one mean-value k-point and smooth cutoffs centred on 510 eV (HSE06 and HISS) and 570 eV (DD-r²SCAN and r²SCAN). Each charge's start came from a search of many sites, shapes and spins in r²SCAN and HSE06, on an earlier build. HSE06 relaxed those starts. To find two states that a downhill path joins, one charge's structure is then given the other charge and relaxed. Each method relaxed both states at those spins, and followed each along the line through the minima, with closed shells kept unpolarised. Lower electronic states were searched for at both minima's structures, and not at the other points. The points take a looser SCF tolerance than the default, which moved a test's energy by under 0.2 meV. Where the carrier leaves its orbital on the defect, the difference of the two curves is extended as a straight line. Levels have Kumagai and Oba's correction (Phys. Rev. B 89, 195205), and count from that method's own band edges. The ions beyond the cell are added, as a second vibration that a point charge displaces, to the relaxation energies, Huang–Rhys factors, light, barriers and cross-sections. Cross-sections follow Alkauskas, Yan and Van de Walle (Phys. Rev. B 90, 075202), on each method's anharmonic curves. All take HSE06's electron–phonon coupling with the bands within 26 meV of the edge, uncorrected for the cell's charge, and a point charge's Sommerfeld factor at HSE06's harmonic mean mass. That analysis is by our own code. There is no spin–orbit coupling, dispersion term, vibrational entropy or narrowing of the gap by vibrations.", "lab_check": {"result": "This kind missed most of the marks that were set before it was compared with measurements. Only its levels passed. The figures are HSE06's, mostly for Si, Ge and GaN, and no gate oxide or silicon nitride was checked.", "levels": "Passed in HSE06 and DD-r²SCAN, and missed in the other two. 55 of 57 were found, and missed by 0.13 eV on average (10% of the gap), and by up to 0.67. DD-r²SCAN's missed by 0.13, HISS's by 0.18 and r²SCAN's by 0.28. Differences within a host missed by 0.14 eV, which is 90% of their mean size, though those over 0.2 eV had the right sign in 93% of pairs. The only three in oxides (Ga₂O₃ and ZnO) were all about 0.4 eV too shallow (34 to 71% of their depth). HSE06's gaps of GaN and AlN are 8% too narrow, and the other hybrids' 5 to 16% too wide. Oxides' gaps may be further off.", "relaxation_energies": "Missed. 20 were too large by 0.17 eV on average (53% of the measured mean), as an offset and not a factor, and the other hybrids' were larger still. In GaN about 0.07 eV of that comes from how the measured ones are defined. Changes within a host were good to 28%, and those over 0.1 eV had the right sign in 96% of pairs. Ten phonon energies were 37% too low, largely as they leave out the ions beyond the cell.", "light": "Missed. All 16 energies were too low, by 0.45 eV on average (17%; DD-r²SCAN's missed by 12% and HISS's by 11%) and by up to 1.3 in ZnO, though changes over 0.2 eV within a host all had the right sign. Ten widths in GaN were within 11% on average, but their order was unreliable.", "cross_sections": "Missed badly. 30 of 44 got a value. The 16 that release under three times their relaxation energy were off by a median factor of 10, and by up to 10⁵. The other 14 were off by a median factor of about 6,000, and by up to 10¹⁰ or more, nearly all too low, as were all 7 at attractive centres.", "barriers": "Missed. The cross-sections' own had a value for only 11, which missed by 0.02 eV on average, or as much as their size. Of the 16 classical barriers on the curves, 8 were under 0.1 eV, and the rest were 0.12 to 2.3 eV. So a high barrier or a small cross-section here doesn't show that the real capture is slow."}, "known_error": "A random sample, of 69 levels of 25 defects, was repeated in HSE06 in a cell about twice as large, at one k-point. In gaps over 2 eV the levels moved by 0.3% of the gap on average, the relaxation energies by 1.5% of their mean and the barriers by 5% of theirs. In narrower gaps those were 1.3%, 7% and 27%, the last mostly in a few cases. Cross-sections typically moved under twofold, but at worst by over 10⁵ (in Ge). By the later, fuller set of those repeats, about one in nine distances between the minima, and one in seven Huang–Rhys factors, moved by 10% or more. Searching 26 crossings in all coordinates changed their barriers by about 20% of their mean, and lowered 5 by over 0.1 eV. In a small cell, VASP's HSE06 repeated 172 sums of the two relaxation energies to 0.3% of their mean in the wider gaps, and to 0.5% in the narrower. In one more it ended in another electronic state, and was 55% higher. A barrier that rests on an extended curve is rough. Searching 61 defects again, with three times the random moves, found a lower state at 7 of their 183 stable charges (4%).", "definitions": "Q is the mass-weighted distance along the straight line from the higher charge's minimum (x = 0) to the lower's (x = 1). A charge's relaxation energy is its energy at the other's structure above its own minimum. Its phonon energy is from the cell's curvature along Q about that minimum, and its Huang–Rhys factor counts the phonons in its relaxation. A barrier on the curves is the least classical energy at which the two states meet, with the carrier at its band's edge. Tunnelling or a crossing off the line can make a real activation energy far lower, and a repulsive centre's field adds to it. Marcus's is (released − λ)²/4λ, for the mean relaxation energy λ, where the two are within twofold. A capture is inverted if it releases more than the final charge's relaxation energy. Light's energies are vertical ones, between the level and that band's edge. They're given where they lie in the gap and both charges keep the carrier on the defect, and don't show that it glows. A width is at half height, for a Gaussian. It takes one vibration along the line for all those in the cell, and so is narrower than they would give wherever soft and stiff ones both take part. A cross-section is for direct capture by many phonons alone, into one final structure, and is the coefficient over √(3kT/m), with the density-of-states mass. It leaves out capture through excited or hydrogen-like states, other vibrations, Auger capture and light, so a real one can be far larger. The carrier is taken to be in its band, though many oxides trap holes by themselves. A host's atom between the sites, with an empty site beside it, has sometimes just swung aside by about 1 Å, with its bonds whole. A small v is a vacancy.", "notes_with_values_in_HSE06_unless_they_name_another_method": ["In this host HSE06 traps a hole with no defect, about 0.11 eV from its band's edge. So a defect binds one only by as much as its level is deeper than that.", "Some of these results are doubtful; see the notes after them."], "band_gap_eV": {"HSE06": 5.72, "DD-r²SCAN": 6.58, "HISS": 6.58, "r²SCAN": 4.59}, "level_above_valence_band_eV": {"HSE06": 1.84, "DD-r²SCAN": 2.3, "HISS": 2.34, "r²SCAN": 1.17}, "distance_between_the_minima_u½Å": {"HSE06": 3.46, "DD-r²SCAN": 3.51, "HISS": 3.56, "r²SCAN": 3.35}, "longest_move_of_an_atom_Å": {"HSE06": 0.21, "DD-r²SCAN": 0.24, "HISS": 0.25, "r²SCAN": 0.19}, "part_of_each_relaxation_energy_from_ions_beyond_the_cell_eV": 0.28, "states": [{"charge": -2, "net_spin_μB": 1, "structure_in_HSE06": "One O lies between the sites, with 3 O at 2.07 to 2.62 Å, 3 Hf at 2.14 to 2.81 Å, 1 F at 2.32 Å and 1 Sr at 2.46 Å. One Sr lies on a 7-fold site of Hf, with 7 O at 2.30 to 2.50 Å and 1 F at 2.45 Å. One F lies between the sites, with 2 Hf at 2.15 to 2.41 Å, 7 O at 2.32 to 2.71 Å and 1 Sr at 2.45 Å. A 3-fold site of O is empty, 1.07 Å from the O, 1.91 Å from the Sr and 1.32 Å from the F.", "relaxation_is_a_rough_one_from_an_extended_curve_in": "r²SCAN", "relaxation_energy_eV": {"HSE06": 1.4, "DD-r²SCAN": 1.49, "HISS": 1.61, "r²SCAN": 1.13}, "phonon_energy_meV": {"HSE06": 30, "DD-r²SCAN": 30, "HISS": 31, "r²SCAN": 28}, "Huang_Rhys_factor": {"HSE06": 41.0, "DD-r²SCAN": 44.0, "HISS": 47.0, "r²SCAN": 33.0}}, {"charge": -3, "net_spin_μB": 0, "structure_in_HSE06": "One Sr lies on a 7-fold site of Hf, with 7 O at 2.30 to 2.51 Å and 1 F at 2.48 Å. One F lies between the sites, with 3 Hf at 2.21 to 2.82 Å, 7 O at 2.36 to 2.76 Å and 1 Sr at 2.48 Å. Those two atoms are 2.48 Å apart. Of the host's other atoms, these have drawn together: O–Hf from 3.73 to 2.85 Å.", "relaxation_energy_eV": {"HSE06": 1.77, "DD-r²SCAN": 1.79, "HISS": 1.84, "r²SCAN": 1.58}, "phonon_energy_meV": {"HSE06": 32, "DD-r²SCAN": 32, "HISS": 32, "r²SCAN": 31}, "Huang_Rhys_factor": {"HSE06": 50.0, "DD-r²SCAN": 50.0, "HISS": 51.0, "r²SCAN": 45.0}}], "electron_capture": {"reaction": "Sr_Hf–F_i(-2) + e⁻ → Sr_Hf–F_i(-3)", "centre": "repulsive", "energy_released_eV": {"HSE06": 3.88, "DD-r²SCAN": 4.28, "HISS": 4.24, "r²SCAN": 3.41}, "Marcus's_barrier_eV": {"HSE06": 0.83, "DD-r²SCAN": 1.06, "HISS": 0.92, "r²SCAN": 0.78}, "emitted_light_eV": {"HSE06": 2.11, "DD-r²SCAN": 2.49, "HISS": 2.4, "r²SCAN": 1.83}, "its_width_at_0_K_eV": {"HSE06": 0.65, "DD-r²SCAN": 0.64, "HISS": 0.65, "r²SCAN": 0.62}, "absorbed_light_that_frees_the_carrier_eV": {"HSE06": 5.28, "DD-r²SCAN": 5.77, "HISS": 5.84}, "direct_multiphonon_cross_section_at_300_K_cm²": {"HSE06": "under 1e-24", "DD-r²SCAN": "under 1e-24", "HISS": "under 1e-24", "r²SCAN": "under 1e-24"}, "in_HSE06": {"coupling_eV_per_u½Å": 0.0014, "coupling_taken_at": "Sr_Hf–F_i(-3)", "Sommerfeld_factor_at_300_K": 0.00016}}, "hole_capture": {"reaction": "Sr_Hf–F_i(-3) + h⁺ → Sr_Hf–F_i(-2)", "centre": "attractive", "energy_released_eV": {"HSE06": 1.84, "DD-r²SCAN": 2.3, "HISS": 2.34, "r²SCAN": 1.17}, "barrier_rests_on_an_extended_curve_in": "HSE06, DD-r²SCAN, HISS and r²SCAN", "barrier_on_the_curves_eV": {"HSE06": 0.05, "r²SCAN": 0.0}, "Marcus's_barrier_eV": {"HSE06": 0.01, "DD-r²SCAN": 0.07, "HISS": 0.06, "r²SCAN": 0.01}, "emitted_light_eV": {"HSE06": 0.44, "DD-r²SCAN": 0.81, "HISS": 0.73}, "its_width_at_0_K_eV": {"DD-r²SCAN": 0.52, "HISS": 0.55}, "absorbed_light_that_frees_the_carrier_eV": {"HSE06": 3.61, "DD-r²SCAN": 4.09, "HISS": 4.18, "r²SCAN": 2.76}, "doubts_on_the_cross_section": "A value over 1.4e-14 cm² passes what s-wave scattering allows at 300 K, so it only shows that the capture is very fast.", "direct_multiphonon_cross_section_at_300_K_cm²": {"HSE06": 1.5e-13, "DD-r²SCAN": 1.2e-14, "HISS": 3.2e-14, "r²SCAN": 5.6e-13}, "its_range_among_the_hybrids_in_decades": 1.1, "in_HSE06": {"coupling_eV_per_u½Å": 0.017, "coupling_taken_at": "Sr_Hf–F_i(-2)", "Sommerfeld_factor_at_300_K": 45.0, "coefficient_at_300_K_cm³_per_s": 9.8e-07, "cross_section_cm²": {"150 K": 2.2e-13, "450 K": 1.3e-13}, "its_activation_energy_near_300_K_eV": -0.01}}, "agreement_between_methods": {"the_level_lies": {"in the gap's lower half": "HSE06, DD-r²SCAN, HISS and r²SCAN"}, "the_lower_barrier_on_the_curves_is": {"the hole's": "HSE06, DD-r²SCAN, HISS and r²SCAN"}, "the_electron's_capture_is": {"inverted": "HSE06, DD-r²SCAN, HISS and r²SCAN"}, "the_hole's_capture_is": {"inverted": "HSE06, DD-r²SCAN, HISS and r²SCAN"}, "range_of_λ_among_the_hybrids_as_percent_of_its_mean": 8}, "atoms_in_HSE06": {"orbital_that_takes_the_carrier": "By Löwdin's projections at x = 0.5 and one k-point, which can make like atoms differ, it has 53% on O1 (mostly p) and 27% on O2 (mostly p), and 2% on the half of the atoms that is furthest from the defect.", "bonds_and_near_distances_that_change_most_Å_from_-2_to_-3": ["O1–O2 2.07 → 2.39", "Hf3–F1 2.415 → 2.222", "Hf1–O1 2.147 → 1.972", "Hf2–O10 2.223 → 2.355", "Hf1–O11 2.203 → 2.323", "Hf2–O12 2.115 → 2.212", "Hf4–O2 2.115 → 2.027"], "columns": "atom | place at x = 0, in Å from the defect's middle | move to x = 1, in Å | moments at x = 0 and 1, in μB | Bader charges likewise", "nearest_atoms": ["O1 | 0.09 0.94 0.87 | 0.04 -0.02 -0.12 | 0.58 0.00 | -0.97 -1.34", "Sr1 | -1.34 -0.78 -0.16 | 0.03 0.01 -0.03 | 0.01 0.00 | 1.60 1.59", "F1 | 0.96 -0.34 -0.85 | 0.04 -0.11 -0.17 | 0.03 0.00 | -0.81 -0.82", "O2 | -0.23 0.96 2.91 | -0.06 -0.09 0.18 | 0.31 0.00 | -1.17 -1.34", "Hf1 | 1.45 1.73 -0.60 | -0.06 -0.06 0.02 | 0.02 0.00 | 2.78 2.76", "Hf2 | 1.07 -0.50 2.12 | -0.09 0.12 -0.02 | -0.01 0.00 | 2.75 2.74", "O3 | -0.31 -2.71 -0.85 | -0.01 -0.03 0.00 | 0.00 0.00 | -1.33 -1.33", "O4 | -2.19 0.75 -1.71 | 0.00 0.01 -0.01 | 0.00 0.00 | -1.40 -1.41", "O5 | -0.58 -1.60 1.94 | -0.01 0.00 -0.03 | 0.00 0.00 | -1.35 -1.35", "O6 | 0.79 1.25 -2.63 | -0.01 0.01 -0.01 | 0.00 0.00 | -1.36 -1.36", "Hf3 | 1.84 -0.44 -3.10 | -0.01 -0.01 0.01 | 0.00 0.00 | 2.78 2.78", "O7 | -2.72 0.79 1.14 | 0.01 0.00 0.00 | 0.00 0.00 | -1.38 -1.39", "O8 | 3.11 0.62 -1.57 | 0.01 -0.01 0.01 | 0.00 0.00 | -1.40 -1.41", "O9 | 2.59 -1.97 -1.77 | 0.03 -0.03 -0.02 | 0.00 0.00 | -1.40 -1.40", "O10 | 2.10 -2.03 0.88 | 0.00 0.00 -0.02 | 0.00 0.00 | -1.41 -1.41", "Hf4 | 0.60 1.71 4.70 | -0.02 -0.03 0.03 | 0.01 0.00 | 2.76 2.75", "O11 | 2.54 3.27 -1.74 | 0.02 0.02 -0.02 | 0.00 0.00 | -1.41 -1.41", "O12 | 1.71 -1.95 3.51 | -0.01 0.02 -0.01 | 0.00 0.00 | -1.41 -1.42", "O13 | -0.59 0.20 5.40 | -0.04 0.03 0.12 | 0.01 0.00 | -1.36 -1.36"]}, "curves_in_HSE06": {"columns": "x | Q in u½Å | the cell's energy in eV above its own minimum, of Sr_Hf–F_i(-2) | of Sr_Hf–F_i(-3). Brackets mark a point that the curve leaves out, as one charge's electrons are changing their state there or before it, and a dash one that wasn't obtained.", "points": ["-1.30 | -4.51 | 2.618 | (7.703)", "-0.98 | -3.40 | 1.419 | 6.000", "-0.66 | -2.29 | 0.617 | 4.195", "-0.34 | -1.17 | 0.153 | 2.680", "0.00 | 0.00 | 0.000 | 1.483", "0.25 | 0.87 | 0.078 | 0.829", "0.50 | 1.73 | 0.303 | 0.367", "0.75 | 2.60 | 0.659 | 0.092", "1.00 | 3.46 | 1.114 | 0.000", "1.31 | 4.53 | (1.492) | 0.142", "1.63 | 5.66 | – | 0.606", "1.96 | 6.78 | – | 1.410", "2.29 | 7.92 | – | 2.615"]}, "host_crystal": {"primitive_cell_Å": ["5.1136 0.0000 -0.0068", "0.0000 5.1816 0.0000", "-0.8647 0.0000 5.2237"], "supercell_matrix": [[-1, 2, -1], [1, 2, 1], [2, -1, -1]], "nearest_image_Å": 12.4, "means_over_directions_in_r²SCAN": {"optical_permittivity": 4.55, "static_permittivity": 17.6, "mean_longitudinal_optical_phonon_meV": 83}, "masses_of_one_band_and_valley_in_HSE06": {"electron": {"density_of_states": 1.6, "harmonic_mean": 1.3}, "hole": {"density_of_states": 3.1, "harmonic_mean": 2.7}}}, "notes_on_the_results": {"notes_with_values_in_HSE06_unless_they_name_another_method": ["This Sr_Hf–F_i(-2) lies 0.06 eV above the lowest that was found at that charge, and so is metastable. The level between the two charges' lowest states is at 1.91 eV from the valence band's edge.", "Sr_Hf–F_i(-2) is never the lowest charge (a negative U), by at least 0.35 eV: -1 and -3 are equal at 2.26 eV from the valence band's edge."]}, "run_times": ["HSE06 relaxation and search for lower electronic states in our DFT code, 4 runs (145 atoms): 31 to 43 s each on one H100.", "HSE06 in our DFT code: both charges' relaxations, the points of both curves, and the searches for lower electronic states (145 atoms): 226 s on one H100.", "HSE06 relaxation of the perfect supercell, and band edges in the primitive cell, in our DFT code (144 atoms): 19 s on one H200.", "HSE06 electron–phonon couplings with the band edges in our DFT code (145 atoms): 159 s on one H100.", "DD-r²SCAN in our DFT code: both charges' relaxations, the points of both curves, and the searches for lower electronic states (145 atoms): 361 s on one H100.", "DD-r²SCAN relaxation of the perfect supercell, and band edges in the primitive cell, in our DFT code (144 atoms): 26 s on one H200.", "HISS in our DFT code: both charges' relaxations, the points of both curves, and the searches for lower electronic states (145 atoms): 306 s on one H100.", "HISS relaxation of the perfect supercell, and band edges in the primitive cell, in our DFT code (144 atoms): 49 s on one H200.", "r²SCAN in our DFT code: both charges' relaxations, the points of both curves, and the searches for lower electronic states (145 atoms): 1,377 s on 32 vCPUs (Intel Xeon 6975P-C).", "r²SCAN relaxation of the perfect supercell, and band edges in the primitive cell, in our DFT code (144 atoms): 21 s on 32 vCPUs (AMD EPYC)."]}